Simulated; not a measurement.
{"formula": "BeP2N4", "space_group": "R-3", "property": "band gap", "method": {"name": "HSE06, without phonons or spin–orbit coupling, but for the values that name the coupling", "program": "dft"}, "notes": ["HSE06's band edges were sought on its k-mesh, at points where the ground state's bands lie at or near their edges, and where its own levels pointed to a narrower gap. So a place that symmetry doesn't fix is usually taken from those bands, and is only rough.", "Coordinates of k are in the reciprocal axes of the conventional cell."], "structure": {"cell": {"a": 12.703, "c": 8.348}, "sites": [["Be", "18f", 0.018, 0.2116, 0.2498], ["P", "18f", 0.0133, 0.2094, 0.9172], ["P", "18f", 0.0184, 0.2127, 0.5828], ["N", "18f", 0.0009, 0.6631, 0.7507], ["N", "18f", 0.0803, 0.2042, 0.7515], ["N", "18f", 0.0893, 0.2114, 0.0748], ["N", "18f", 0.0943, 0.2125, 0.4253]], "relaxed_in": "r²SCAN", "starting_structure": "a calculated one from the Materials Project"}, "values": {"band_gap_eV": 5.59, "gap_type": "indirect", "valence_top_at": "near k = (0, 0, 0.58)", "conduction_bottom_at": "Γ", "least_direct_gap_eV": 5.88, "least_direct_gap_at": "near k = (0, 0, 0.11)", "band_gap_with_spin_orbit_eV": 5.59}, "ground_state": {"method": "r²SCAN", "program": "dft", "energy_above_hull_meV_per_atom": 0, "band_gap_eV": 4.72, "magnetic_order": "none"}, "notes_on_the_results": {"notes": ["Spin–orbit coupling doesn't change the gap in r²SCAN on this structure, and so is taken not to change HSE06's."], "on_the_method": {"known_error": "In our tests on crystals other than halides to which it gave 4 to 6 eV, HSE06 missed 14 measured band gaps by 0.4 eV on average, nearly always too narrow, and 28 edges of absorption by as much, either way."}}, "run_times": {"this_property": ["HSE06 single point with band energies (42 atoms, 3×3×3 k-mesh, bands at 4 k-points): 37 s on 16 vCPUs (AMD EPYC).", "r²SCAN+SOC single point with band energies (42 atoms, 3×3×3 k-mesh, with a search for the band edges over many further k-points): 21 s on 16 vCPUs (AMD EPYC).", "Together these used 15 vCPU-minutes.", "Of these, the runs added for a study of the band edges with spin–orbit coupling (methods run: r²SCAN+SOC) used 5.6 vCPU-minutes.", "A calculation may also rest on runs that weren't added for it."]}}